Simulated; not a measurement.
{"formula": "Ba2RhNbO6", "space_group": "Fm-3m", "property": "effective masses", "method": {"name": "r²SCAN without spin–orbit coupling or phonons, as the bare bands' conductivity masses, averaged over each edge's carriers at 300 K", "program": "The DFT code and BoltzTraP2 26.3.1", "known_error": "We have no test on the edges of a gap that may lie between d levels, whose masses depend strongly on the functional."}, "notes": ["The distance to the next band is the least at one k-point, among the states within 0.1 eV of the edge.", "The remaining notes are on the crystal's structure and ground state.", "In our tests on compounds of Rh, Ir, Pd, Pt or Au with oxygen or a halogen, the gap in r²SCAN was typically 30 to 50% narrower than HSE06's, which may itself be too wide."], "caution": "Some of these results are doubtful; see the notes after them.", "structure": {"cell": {"a": 8.098}, "sites": [["Ba", "8c", 0.25, 0.25, 0.25], ["Rh", "4a", 0, 0, 0], ["Nb", "4b", 0.5, 0.5, 0.5], ["O", "24e", 0.254, 0, 0]], "relaxed_in": "r²SCAN", "starting_structure": "a calculated one from the Alexandria database"}, "values": {"electron_mass_mₑ": 0.43, "electron_density_of_states_mass_mₑ": 3.9, "effective_density_of_conduction_states_at_300_K_per_cm3": 1.9e+20, "conduction_bottom_at": "Γ", "distance_to_the_next_conduction_band_eV": 0.0, "hole_mass_mₑ": 2.4, "hole_density_of_states_mass_mₑ": 12, "effective_density_of_valence_states_at_300_K_per_cm3": 1e+21, "valence_top_at": "X", "distance_to_the_next_valence_band_eV": 0.0}, "ground_state": {"method": "r²SCAN", "program": "dft", "energy_above_hull_meV_per_atom": 12, "magnetic_order": "none"}, "notes_on_the_results": {"notes": ["The conduction band comes within 0.02 eV of its bottom at X too.", "Two bands meet at the conduction bottom.", "Two bands meet at the valence top.", "The gap of these bands, 1.37 eV, is well under HSE06's with spin–orbit coupling, 2.77, but HSE06 can overstate the gaps of such compounds, so either may be the nearer.", "The remaining notes are on the crystal's structure and ground state.", "The crystal lies 12 meV per atom above another structure of this formula, one built by analogy with a form of Ba₂CrNbO₆, in space group P6_3/mmc."]}, "run_times": {"this_property": ["r²SCAN single point with band energies, 3 runs (10 atoms, 4×4×4 k-mesh): from 5 s (bands at 1 k-point) to 16 s (bands at 116 k-points) on 4 vCPUs (AMD EPYC), summing to 28 s.", "r²SCAN single point with band energies, 4 runs (10 atoms, 4×4×4 k-mesh): from 6 s (bands at 246 k-points) to 14 s (bands at 320 k-points) on 16 vCPUs (AMD EPYC), summing to 40 s.", "BoltzTraP2, band interpolation and Boltzmann transport (10 atoms, 5 bands, 599 irreducible k-points): 15 s on 4 vCPUs (Intel Xeon).", "Together these used 14 vCPU-minutes."]}}